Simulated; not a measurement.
{"formula": "Sc3As2", "space_group": "Pnma", "property": "Bader charges", "method": {"name": "r²SCAN, with Bader's analysis of the density", "program": "our DFT code", "known_error": "In our tests on over 100 crystals, our DFT code's and VASP's mean charges of an element differed by 0.01 e in the median, and by about 0.3 e at most, in perchlorates, where our DFT code's match a calculation with all the electrons."}, "notes": ["Sites are numbered by element in the order of the structure's list, and are given only where an element's atoms differ by 0.05 e or more.", "A Bader charge is not an oxidation state: in a salt it's usually smaller, and in an alloy it also counts how the atoms share the space.", "Our own script averages the atoms' charges, and gives any maximum of the density on a bond between two like atoms of a non-metal or metalloid to those atoms.", "Electrons between the atoms, as in an electride, count as an atom's unless the density has a maximum there.", "The remaining notes are on the crystal's structure and ground state.", "A real form can lie above another if it is made at high pressure or temperature. DFT can also misrank two forms, as r²SCAN puts rutile above anatase, and hcp Co above bcc."], "caution": "The crystal's structure or ground state is in some doubt; see the notes after the results.", "values": {"mean_charges_e": {"Sc": 1.35, "As": -2.02}, "charges_of_unlike_sites_e": {"Sc1": 1.49, "Sc2": 1.37, "Sc3": 1.18}, "mean_basin_volumes_Å3": {"Sc": 13.5, "As": 31.1}}, "structure": {"cell": {"a": 10.419, "b": 3.827, "c": 10.317}, "sites": [["Sc", "4c", 0.0474, 0.25, 0.1333], ["Sc", "4c", 0.2243, 0.25, 0.7972], ["Sc", "4c", 0.3715, 0.25, 0.0635], ["As", "4c", 0.3134, 0.25, 0.4962], ["As", "4c", 0.4864, 0.25, 0.8219]], "relaxed_in": "r²SCAN", "starting_structure": "a measured one from the Crystallography Open Database"}, "ground_state": {"method": "r²SCAN", "program": "our DFT code", "energy_above_hull_meV_per_atom": 9, "magnetic_order": "ferromagnetic", "kind_of_order_is_decided_in_this_method": false}, "notes_on_the_results": {"notes": ["The remaining notes are on the crystal's structure and ground state.", "The crystal lies 9 meV per atom above another structure of this formula, one from the Materials Project in space group Pnma too but with its atoms arranged differently.", "The magnetic order is undecided, since the lowest states are too close to rank with confidence. DFT often gives a metal weak moments that the real one lacks, so this one's may not be real."]}, "run_times": {"this_property": ["Our DFT code, r²SCAN single point with Bader charges (20 atoms, 240 k-points, spin-polarised): 76 s on 16 vCPUs (AMD EPYC)."]}}